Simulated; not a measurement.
{"property": "capture of carriers at a defect's level", "host": "α-Al₂O₃", "formula": "Al2O3", "space_group": "R-3c", "defect": "Ge on a site of Al next to La on a site of Al", "symbol": "Ge_Al–La_Al", "level": "(0/-1)", "series": ["Capture at the levels of Ge_Al–La_Al in α-Al₂O₃", "Capture at the (0/-1) level of Ge_Al in α-Al₂O₃, alone and with a neighbouring defect", "Capture at the (0/-1) level of La_Al in α-Al₂O₃, alone and with a neighbouring defect"], "method": "Every value is calculated by DFT, and not measured, in our plane-wave PAW DFT code. Each is under its method's name: the screened hybrid HSE06; DD-r²SCAN, which is r²SCAN with a share of 1/ε∞ = 0.322 of unscreened exact exchange; the middle-range hybrid HISS; or plain r²SCAN, whose gap is too narrow. The cell has 190 sites, on r²SCAN's lattice, with one mean-value k-point and smooth cutoffs centred on 510 eV (HSE06 and HISS) and 540 eV (DD-r²SCAN and r²SCAN). Each charge's start came from a search of many sites, shapes and spins in r²SCAN and HSE06, on an earlier build. HSE06 relaxed those starts. To find two states that a downhill path joins, one charge's structure is then given the other charge and relaxed. Each method relaxed both states at those spins, and followed each along the line through the minima, with closed shells kept unpolarised. Lower electronic states were searched for at both minima's structures, and not at the other points. The points take a looser SCF tolerance than the default, which moved a test's energy by under 0.2 meV. Where the carrier leaves its orbital on the defect, the difference of the two curves is extended as a straight line. Levels have Kumagai and Oba's correction (Phys. Rev. B 89, 195205), and count from that method's own band edges. The ions beyond the cell are added, as a second vibration that a point charge displaces, to the relaxation energies, Huang–Rhys factors, light, barriers and cross-sections. Cross-sections follow Alkauskas, Yan and Van de Walle (Phys. Rev. B 90, 075202), on each method's anharmonic curves. All take HSE06's electron–phonon coupling with the bands within 26 meV of the edge, uncorrected for the cell's charge, and a point charge's Sommerfeld factor at HSE06's harmonic mean mass. That analysis is by our own code. There is no spin–orbit coupling, dispersion term, vibrational entropy or narrowing of the gap by vibrations.", "lab_check": {"result": "This kind missed most of the marks that were set before it was compared with measurements. Only its levels passed. The figures are HSE06's, mostly for Si, Ge and GaN, and no gate oxide or silicon nitride was checked.", "levels": "Passed in HSE06 and DD-r²SCAN, and missed in the other two. 55 of 57 were found, and missed by 0.13 eV on average (10% of the gap), and by up to 0.67. DD-r²SCAN's missed by 0.13, HISS's by 0.18 and r²SCAN's by 0.28. Differences within a host missed by 0.14 eV, which is 90% of their mean size, though those over 0.2 eV had the right sign in 93% of pairs. The only three in oxides (Ga₂O₃ and ZnO) were all about 0.4 eV too shallow (34 to 71% of their depth). HSE06's gaps of GaN and AlN are 8% too narrow, and the other hybrids' 5 to 16% too wide. Oxides' gaps may be further off.", "relaxation_energies": "Missed. 20 were too large by 0.17 eV on average (53% of the measured mean), as an offset and not a factor, and the other hybrids' were larger still. In GaN about 0.07 eV of that comes from how the measured ones are defined. Changes within a host were good to 28%, and those over 0.1 eV had the right sign in 96% of pairs. Ten phonon energies were 37% too low, largely as they leave out the ions beyond the cell.", "light": "Missed. All 16 energies were too low, by 0.45 eV on average (17%; DD-r²SCAN's missed by 12% and HISS's by 11%) and by up to 1.3 in ZnO, though changes over 0.2 eV within a host all had the right sign. Ten widths in GaN were within 11% on average, but their order was unreliable.", "cross_sections": "Missed badly. 30 of 44 got a value. The 16 that release under three times their relaxation energy were off by a median factor of 10, and by up to 10⁵. The other 14 were off by a median factor of about 6,000, and by up to 10¹⁰ or more, nearly all too low, as were all 7 at attractive centres.", "barriers": "Missed. The cross-sections' own had a value for only 11, which missed by 0.02 eV on average, or as much as their size. Of the 16 classical barriers on the curves, 8 were under 0.1 eV, and the rest were 0.12 to 2.3 eV. So a high barrier or a small cross-section here doesn't show that the real capture is slow."}, "known_error": "A random sample, of 69 levels of 25 defects, was repeated in HSE06 in a cell about twice as large, at one k-point. In gaps over 2 eV the levels moved by 0.3% of the gap on average, the relaxation energies by 1.5% of their mean and the barriers by 5% of theirs. In narrower gaps those were 1.3%, 7% and 27%, the last mostly in a few cases. Cross-sections typically moved under twofold, but at worst by over 10⁵ (in Ge). By the later, fuller set of those repeats, about one in nine distances between the minima, and one in seven Huang–Rhys factors, moved by 10% or more. Searching 26 crossings in all coordinates changed their barriers by about 20% of their mean, and lowered 5 by over 0.1 eV. In a small cell, VASP's HSE06 repeated 172 sums of the two relaxation energies to 0.3% of their mean in the wider gaps, and to 0.5% in the narrower. In one more it ended in another electronic state, and was 55% higher. A barrier that rests on an extended curve is rough. Searching 61 defects again, with three times the random moves, found a lower state at 7 of their 183 stable charges (4%).", "definitions": "Q is the mass-weighted distance along the straight line from the higher charge's minimum (x = 0) to the lower's (x = 1). A charge's relaxation energy is its energy at the other's structure above its own minimum. Its phonon energy is from the cell's curvature along Q about that minimum, and its Huang–Rhys factor counts the phonons in its relaxation. A barrier on the curves is the least classical energy at which the two states meet, with the carrier at its band's edge. Tunnelling or a crossing off the line can make a real activation energy far lower, and a repulsive centre's field adds to it. Marcus's is (released − λ)²/4λ, for the mean relaxation energy λ, where the two are within twofold. A capture is inverted if it releases more than the final charge's relaxation energy. Light's energies are vertical ones, between the level and that band's edge. They're given where they lie in the gap and both charges keep the carrier on the defect, and don't show that it glows. A width is at half height, for a Gaussian. It takes one vibration along the line for all those in the cell, and so is narrower than they would give wherever soft and stiff ones both take part. A cross-section is for direct capture by many phonons alone, into one final structure, and is the coefficient over √(3kT/m), with the density-of-states mass. It leaves out capture through excited or hydrogen-like states, other vibrations, Auger capture and light, so a real one can be far larger. The carrier is taken to be in its band, though many oxides trap holes by themselves. A host's atom between the sites, with an empty site beside it, has sometimes just swung aside by about 1 Å, with its bonds whole. A small v is a vacancy.", "notes_with_values_in_HSE06_unless_they_name_another_method": ["Some of these results are doubtful; see the notes after them."], "band_gap_eV": {"HSE06": 8.11, "DD-r²SCAN": 10.15, "HISS": 9.45, "r²SCAN": 7.15}, "level_above_valence_band_eV": {"HSE06": 5.11, "DD-r²SCAN": 6.32, "HISS": 5.78, "r²SCAN": 4.36}, "distance_between_the_minima_u½Å": {"HSE06": 2.21, "DD-r²SCAN": 2.26, "HISS": 2.29, "r²SCAN": 2.18}, "longest_move_of_an_atom_Å": {"HSE06": 0.17, "DD-r²SCAN": 0.18, "HISS": 0.18, "r²SCAN": 0.17}, "part_of_each_relaxation_energy_from_ions_beyond_the_cell_eV": 0.39, "states": [{"charge": 0, "net_spin_μB": 1, "structure_in_HSE06": "One Ge lies on a 6-fold site of Al, with 6 O at 1.95 to 2.15 Å. One La lies 0.57 Å from a 6-fold site of Al, with 9 O at 2.14 to 2.88 Å. Those two atoms are 3.31 Å apart.", "relaxation_energy_eV": {"HSE06": 1.66, "DD-r²SCAN": 1.79, "HISS": 1.81, "r²SCAN": 1.59}, "phonon_energy_meV": {"HSE06": 49, "DD-r²SCAN": 51, "HISS": 50, "r²SCAN": 48}, "Huang_Rhys_factor": {"HSE06": 29.0, "DD-r²SCAN": 31.0, "HISS": 32.0, "r²SCAN": 28.0}}, {"charge": -1, "net_spin_μB": 0, "structure_in_HSE06": "One Ge lies on a 6-fold site of Al, with 6 O at 2.04 to 2.32 Å. One La lies 0.59 Å from a 6-fold site of Al, with 10 O at 2.13 to 3.03 Å. Those two atoms are 3.33 Å apart.", "relaxation_energy_eV": {"HSE06": 1.78, "DD-r²SCAN": 1.92, "HISS": 1.95, "r²SCAN": 1.7}, "phonon_energy_meV": {"HSE06": 47, "DD-r²SCAN": 48, "HISS": 48, "r²SCAN": 47}, "Huang_Rhys_factor": {"HSE06": 33.0, "DD-r²SCAN": 35.0, "HISS": 36.0, "r²SCAN": 32.0}}], "electron_capture": {"reaction": "Ge_Al–La_Al(0) + e⁻ → Ge_Al–La_Al(-1)", "centre": "neutral", "energy_released_eV": {"HSE06": 3.0, "DD-r²SCAN": 3.83, "HISS": 3.66, "r²SCAN": 2.79}, "Marcus's_barrier_eV": {"HSE06": 0.24, "DD-r²SCAN": 0.53, "HISS": 0.42, "r²SCAN": 0.2}, "emitted_light_eV": {"HSE06": 1.23, "DD-r²SCAN": 1.92, "HISS": 1.72, "r²SCAN": 1.08}, "its_width_at_0_K_eV": {"HSE06": 0.78, "DD-r²SCAN": 0.82, "HISS": 0.83, "r²SCAN": 0.76}, "absorbed_light_that_frees_the_carrier_eV": {"HSE06": 4.66, "DD-r²SCAN": 5.62, "HISS": 5.47, "r²SCAN": 4.38}, "direct_multiphonon_cross_section_at_300_K_cm²": {"HSE06": 3.7e-16, "DD-r²SCAN": 1.9e-18, "HISS": 1.4e-17, "r²SCAN": 7.9e-16}, "its_range_among_the_hybrids_in_decades": 2.3, "in_HSE06": {"coupling_eV_per_u½Å": 0.091, "coupling_taken_at": "Ge_Al–La_Al(-1)", "Sommerfeld_factor_at_300_K": 1.0, "coefficient_at_300_K_cm³_per_s": 6.9e-09, "cross_section_cm²": {"150 K": 2.8e-16, "450 K": 6.2e-16}, "its_activation_energy_near_300_K_eV": 0.03}}, "hole_capture": {"reaction": "Ge_Al–La_Al(-1) + h⁺ → Ge_Al–La_Al(0)", "centre": "attractive", "energy_released_eV": {"HSE06": 5.11, "DD-r²SCAN": 6.32, "HISS": 5.78, "r²SCAN": 4.36}, "barrier_on_the_curves_eV": {"DD-r²SCAN": "over 2.5", "HISS": "over 2.5"}, "Marcus's_barrier_eV": {"HSE06": 1.67, "DD-r²SCAN": "over 2.5", "HISS": 2.03, "r²SCAN": 1.12}, "emitted_light_eV": {"HSE06": 3.45, "DD-r²SCAN": 4.53, "HISS": 3.97, "r²SCAN": 2.78}, "its_width_at_0_K_eV": {"HSE06": 0.72, "DD-r²SCAN": 0.75, "HISS": 0.75, "r²SCAN": 0.71}, "absorbed_light_that_frees_the_carrier_eV": {"HSE06": 6.89, "DD-r²SCAN": 8.23, "HISS": 7.73, "r²SCAN": 6.07}, "doubts_on_the_cross_section": "In HSE06 the capture releases over three times its relaxation energy, where one vibration gives far too little, and other routes usually take over. An attractive centre often captures much faster through its hydrogen-like states.", "direct_multiphonon_cross_section_at_300_K_cm²": {"HSE06": "under 1e-24", "DD-r²SCAN": "under 1e-24", "HISS": "under 1e-24", "r²SCAN": 3.7e-24}, "in_HSE06": {"coupling_eV_per_u½Å": 0.031, "coupling_taken_at": "Ge_Al–La_Al(0)", "Sommerfeld_factor_at_300_K": 15.0}}, "agreement_between_methods": {"the_level_lies": {"in the gap's upper half": "HSE06, DD-r²SCAN, HISS and r²SCAN"}, "the_lower_barrier_on_the_curves_is": {"the electron's": "HSE06, DD-r²SCAN, HISS and r²SCAN"}, "the_electron's_capture_is": {"inverted": "HSE06, DD-r²SCAN, HISS and r²SCAN"}, "the_hole's_capture_is": {"inverted": "HSE06, DD-r²SCAN, HISS and r²SCAN"}, "range_of_λ_among_the_hybrids_as_percent_of_its_mean": 9}, "atoms_in_HSE06": {"orbital_that_takes_the_carrier": "By Löwdin's projections at x = 0.5 and one k-point, which can make like atoms differ, it has 44% on Ge1 (mostly s), 12% on O1 (mostly p), 11% on O8 (mostly p), 10% on O2 (mostly p) and 5% on O3 (mostly p), and 1% on the half of the atoms that is furthest from the defect.", "bonds_and_near_distances_that_change_most_Å_from_0_to_-1": ["O4–Ge1 2.034 → 2.242", "O3–Ge1 1.976 → 2.183", "O7–Ge1 2.146 → 2.316", "O1–Ge1 1.945 → 2.041", "O2–Ge1 1.956 → 2.051", "Al1–O4 2.050 → 1.965"], "columns": "atom | place at x = 0, in Å from the defect's middle | move to x = 1, in Å | moments at x = 0 and 1, in μB | Bader charges likewise", "nearest_atoms": ["Ge1 | 1.21 -0.76 0.83 | -0.02 0.03 0.17 | 0.37 0.00 | 1.95 1.42", "La1 | -1.21 0.76 -0.83 | 0.03 -0.02 0.02 | 0.01 0.00 | 2.10 2.10", "O1 | 2.99 -0.76 1.62 | 0.14 0.00 0.00 | 0.13 0.00 | -1.60 -1.66", "O2 | 0.16 -2.18 1.66 | -0.10 -0.13 0.00 | 0.11 0.00 | -1.61 -1.66", "O3 | -0.12 -1.08 -0.59 | -0.05 -0.05 -0.07 | 0.06 0.00 | -1.53 -1.55", "O4 | 2.04 -1.95 -0.59 | 0.02 -0.01 -0.07 | 0.03 0.00 | -1.62 -1.66", "O5 | -0.27 2.66 -0.55 | -0.01 0.01 -0.01 | 0.00 0.00 | -1.63 -1.64", "O6 | -3.33 0.66 -0.54 | 0.02 0.00 0.00 | 0.00 0.00 | -1.63 -1.64", "O7 | 1.85 0.69 -0.62 | 0.00 0.05 -0.04 | 0.05 0.00 | -1.64 -1.67", "O8 | 0.29 1.05 1.53 | -0.07 0.15 0.01 | 0.13 0.00 | -1.62 -1.67", "Al1 | 1.21 -0.66 -1.95 | 0.01 -0.02 0.07 | 0.00 0.00 | 2.59 2.59"]}, "curves_in_HSE06": {"columns": "x | Q in u½Å | the cell's energy in eV above its own minimum, of Ge_Al–La_Al(0) | of Ge_Al–La_Al(-1). Brackets mark a point that the curve leaves out, as one charge's electrons are changing their state there or before it, and a dash one that wasn't obtained.", "points": ["-1.32 | -2.91 | 2.512 | –", "-0.97 | -2.13 | 1.396 | (4.742)", "-0.64 | -1.42 | 0.608 | (3.582)", "-0.32 | -0.71 | 0.150 | 2.408", "0.00 | 0.00 | 0.000 | 1.384", "0.25 | 0.55 | 0.086 | 0.773", "0.50 | 1.10 | 0.334 | 0.339", "0.75 | 1.66 | 0.731 | 0.084", "1.00 | 2.21 | 1.263 | 0.000", "1.32 | 2.92 | 2.130 | 0.133", "1.69 | 3.73 | 3.322 | 0.589", "2.08 | 4.59 | 4.771 | 1.384", "2.50 | 5.52 | 6.530 | 2.582"]}, "host_crystal": {"primitive_cell_Å": ["-4.7596 0.0000 0.0000", "2.3798 -4.1219 0.0000", "-2.3798 1.3740 4.3321"], "supercell_matrix": [[-2, -3, -1], [0, 2, -1], [3, 0, -1]], "nearest_image_Å": 12.7, "means_over_directions_in_r²SCAN": {"optical_permittivity": 3.1, "static_permittivity": 10.1, "mean_longitudinal_optical_phonon_meV": 108}, "masses_of_one_band_and_valley_in_HSE06": {"electron": {"density_of_states": 0.38, "harmonic_mean": 0.38}, "hole": {"density_of_states": 2.1, "harmonic_mean": 0.9}}}, "notes_on_the_results": {"notes_with_values_in_HSE06_unless_they_name_another_method": ["Ge_Al–La_Al(0) is never the lowest charge (a negative U), by at least 0.52 eV: +1 and -1 are equal at 5.63 eV from the valence band's edge."]}, "run_times": ["HSE06 relaxation and search for lower electronic states in our DFT code, 3 runs (190 atoms): 19 to 26 s each on one H100.", "HSE06 in our DFT code: both charges' relaxations, the points of both curves, and the searches for lower electronic states (190 atoms): 168 s on one H100.", "HSE06 relaxation of the perfect supercell, and band edges in the primitive cell, in our DFT code (190 atoms): 22 s on one H200.", "HSE06 electron–phonon couplings with the band edges in our DFT code (190 atoms): 115 s on one H100.", "DD-r²SCAN in our DFT code: both charges' relaxations, the points of both curves, and the searches for lower electronic states (190 atoms): 194 s on one H100.", "DD-r²SCAN relaxation of the perfect supercell, and band edges in the primitive cell, in our DFT code (190 atoms): 14 s on one H200.", "HISS in our DFT code: both charges' relaxations, the points of both curves, and the searches for lower electronic states (190 atoms): 209 s on one H100.", "HISS relaxation of the perfect supercell, and band edges in the primitive cell, in our DFT code (190 atoms): 28 s on one H200.", "r²SCAN in our DFT code: both charges' relaxations, the points of both curves, and the searches for lower electronic states (190 atoms): 658 s on 32 vCPUs (AMD EPYC 9755).", "r²SCAN relaxation of the perfect supercell, and band edges in the primitive cell, in our DFT code (190 atoms): 12 s on 32 vCPUs (AMD EPYC)."]}